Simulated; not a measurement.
{"formula": "K4U3TiS8", "space_group": "R-3m", "property": "magnetic ground state among collinear orders", "method": {"name": "r²SCAN+rVV10", "program": "dft", "known_error": "On compounds of Ce, Yb and the actinides in our tests, it told rightly whether a magnet has a net moment or is an antiferromagnet in 29 of 41, and gave moments to 30 of 43 that have no magnetic order. Its competing phases and elements may have used any of our builds. Put on one zero, their energies agreed within 0.13 meV per atom in nine of ten, but about one magnetic run in fifty ended in another state."}, "notes": ["The moments are spins alone, and a site's is that within a sphere whose radius is about 0.4 of its atom's shortest bond.", "A label such as S1 counts that element's sites, in the structure's order.", "The values with spin–orbit coupling rest on a further run, with no atom moved and the spins started along c. All the others leave it out. A small change in an actinide's spin doesn't show that the coupling matters little.", "A partly filled 5f shell has several states in r²SCAN, and a calculation can end in one that is up to 0.1 eV per atom above the lowest, with another gap and another ranking of the magnetic orders.", "The moments on uranium are the spins alone, without the orbital moment, which opposes the spin and is usually as large or larger. The real moments on uranium, and their order, may be quite different, or they may vanish.", "r²SCAN puts the filled 5f levels of uranium too high and the empty ones too low, which can close a gap.", "Without a U, r²SCAN+rVV10 can turn an insulating sulfide or selenide with moments into a metal, as r²SCAN did GaV₄S₈ in our tests, though most such metals had no gap in HSE06 either.", "r²SCAN+rVV10 can give a metal moments that are too large, or that the real one lacks, and can choose the wrong order."], "caution": "Some of these results are doubtful; see the notes after them.", "values": {"magnetic_order": "antiferromagnetic", "kind_of_order_is_decided_in_this_method": false, "net_moment_μB_per_formula_unit": 0.0, "site_moments_μB": {"U": [2.37, -2.37], "Ti": [1.33, -1.33], "S1": [0.04, -0.04], "S2": [0.04, -0.04]}, "with_spin_orbit": {"sizes_of_spin_moments_μB": {"U": 2.23, "Ti": 1.34}}, "without_it_on_the_same_k_points": {"sizes_of_spin_moments_μB": {"U": 2.36, "Ti": 1.33}}, "list_of_orders": [{"order": "the ground state's order (spins opposed in none of the U–U pairs at 4.01 Å, none of the Ti–U pairs at 4.01 Å and all of the U–U pairs at 7.63 Å)", "energy_meV_per_magnetic_atom": -0.1}, {"order": "parallel spins", "energy_meV_per_magnetic_atom": 0}, {"order": "spins opposed in none of the U–U pairs at 4.01 Å, all of the Ti–U pairs at 4.01 Å and all of the U–U pairs at 7.63 Å", "energy_meV_per_magnetic_atom": 39}, {"order": "Ti opposed to U (spins opposed in none of the U–U pairs at 4.01 Å, all of the Ti–U pairs at 4.01 Å and none of the U–U pairs at 7.63 Å)", "energy_meV_per_magnetic_atom": 41}]}, "structure": {"cell": {"a": 8.011, "c": 21.816}, "sites": [["K", "3a", 0, 0, 0], ["K", "9e", 0.5, 0, 0], ["U", "9d", 0.5, 0, 0.5], ["Ti", "3b", 0, 0, 0.5], ["S", "6c", 0, 0, 0.2369], ["S", "18h", 0.1605, 0.8395, 0.567]], "relaxed_in": "r²SCAN+rVV10", "starting_structure": "a calculated one from the Alexandria database"}, "ground_state": {"method": "r²SCAN+rVV10", "program": "dft", "energy_above_hull_meV_per_atom": 25}, "notes_on_the_results": {"notes": ["By their coarse meshes of k-points, the list's energies can be several meV off.", "The magnetic order is undecided, since the lowest states are too close to rank with confidence. One of them has a net moment of 10.0 μB per formula unit, and the values are for another. Spins are parallel out to 6.94 Å, and opposed in all of the Ti–U pairs at 7.63 Å and in all of the U–U pairs at 7.63 Å. The spins form alternating (001) layers, 7.3 Å apart.", "This is the lowest state found from 11 collinear starts. The list's distances and energies, per U or Ti atom, are from rougher runs with fewer k-points, on the structure relaxed from parallel spins. With the two compared states relaxed and with the full k-points, this state lies 0.4 meV per U or Ti atom below parallel spins. The list leaves out further states, from +50 up.", "The Ti ions lie on a symmetry axis and, by a rough count from the net moment, may have their d level partly filled, and no run started from a Jahn–Teller distortion that alternates from ion to ion. So r²SCAN+rVV10 could have missed a gap that needs such a distortion, or an order of the orbitals or charges.", "Spin–orbit coupling takes the ground state's density of states at the Fermi level from 0.20 to 0.02 per eV per atom."]}}